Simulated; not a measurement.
{"formula": "VCo6Al5", "space_group": "Cmmm", "property": "plasma frequency and Fermi velocity", "method": {"name": "r²SCAN", "program": "The DFT code and BoltzTraP2 26.3.1", "known_error": "In our tests on 28 metals, its plasma frequencies missed the measured ones by 13% in the median and were mostly too high, most of all in the magnets Fe and FeSn, at 1.7 and 2.6 times the measured."}, "notes": ["BoltzTraP2 interpolated the bands from 261 irreducible k-points. The sums over the Fermi surface are at 300 K, without spin–orbit coupling. The plasma frequency is Drude's, unscreened. All electrons are taken to have one mean free path λ, which isn't calculated. Correlations that make electrons heavier are left out.", "These are the figures of the magnetic order that is given, and can change much with that order.", "The remaining notes are on the crystal's structure and ground state.", "r²SCAN puts the magnetic metals Cr, Fe and Co too low in energy beside many of their compounds, so one that has been made can seem unstable, most of all where that element is among its competing phases.", "r²SCAN can give a metal moments that are too large, or that the real one lacks, and can choose the wrong order."], "structure": {"cell": {"a": 4.061, "b": 12.197, "c": 5.583}, "sites": [["V", "2a", 0, 0, 0], ["Co", "4l", 0, 0.5, 0.2442], ["Co", "8n", 0, 0.1641, 0.248], ["Al", "2d", 0, 0, 0.5], ["Al", "4i", 0, 0.3317, 0], ["Al", "4j", 0, 0.3328, 0.5]], "relaxed_in": "r²SCAN", "starting_structure": "a calculated one from the Alexandria database"}, "values": {"plasma_frequency_eV": 3.62, "rms_fermi_velocity_1e5_m_per_s": 4.08, "resistivity_times_mean_free_path_1e-16_ohm_m2": 16.6, "lowest_plasma_frequency_eV": 1.51, "highest_plasma_frequency_eV": 4.44, "resistivity_times_mean_free_path_along_best_axis_1e-16_ohm_m2": 11.8, "resistivity_times_mean_free_path_along_worst_axis_1e-16_ohm_m2": 79.7}, "ground_state": {"method": "r²SCAN", "program": "dft", "energy_above_hull_meV_per_atom": 13, "magnetic_order": "antiferromagnetic"}, "notes_on_the_results": {"notes": ["The plasma frequency is 4.44 eV along a, 4.17 along b and 1.51 along c, with a root mean square of 3.62. On their own k-mesh, these sums have 0.35 states per eV and atom at the Fermi level.", "The resistivity times λ is 11.8 × 10⁻¹⁶ Ω m² along a, 12.1 along b and 79.7 along c, with a harmonic mean of 16.6."]}, "run_times": {"this_property": ["r²SCAN single point with band energies, 3 runs (12 atoms, 576 k-points, spin-polarised): from 25 s (bands at 102 k-points) to 50 s (bands at 320 k-points) on 16 vCPUs (AMD EPYC), summing to 1.9 min.", "BoltzTraP2, band interpolation and Boltzmann transport, 2 runs (12 atoms, 10 bands): 5 s (102 irreducible k-points) and 5 s (261 irreducible k-points) on 4 vCPUs (AMD EPYC).", "Together these used 31 vCPU-minutes."]}}